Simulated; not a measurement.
{"formula": "TbFe4Al8", "space_group": "I4/mmm", "property": "optical response and colour of a metal", "method": {"name": "r²SCAN", "program": "our DFT code", "known_error": "In our tests on 21 metals, its reflectance near 633 nm missed the measured one by 4 percentage points in the median, but by 19 to 28 in copper, TiN and AuAl₂, and in an earlier test by 38 in VN."}, "notes": ["The spectrum is that of independent particles, without local fields or spin–orbit coupling. The free electrons' damping isn't calculated, but taken as 0.1 eV. The transitions between bands are smeared by 0.1 eV, and their lifetimes, which would smooth peaks and dips, are left out.", "A reflectance is a flat surface's at normal incidence, and the colour is that of its mirror reflection in daylight. They and ε are means over polarisations. The film is free-standing and has that mean ε, and the sunlight is AM1.5G. The sphere is far smaller than the wavelength, and a value for a range is a mean over photon energy.", "These are the figures of the magnetic order that is given, and can change much with that order. The plasma energy and colour can be far off if the moments are false. The 4f electrons of Tb are held in the core, so every transition from or to them is missing.", "The lowest plasmon is taken as the first energy at which ε₁ rises through zero with an ε₂ under 2, or under 5 if that zero is sharp. The strongest peak of energy loss can lie far higher. Over 8 eV ε₁ often grazes zero, so the plasmon can be many eV wide, and another zero could have counted. Its energy hasn't been tested against measurement.", "The remaining notes are on the crystal's structure and ground state.", "Tb is calculated as trivalent, with its 4f electrons held in the core, so their moment and levels are left out. Its PAW file is pslibrary's, regenerated with an added f projector that was set by agreement with VASP.", "r²SCAN can give a metal moments that are too large, or that the real one lacks, and can choose the wrong order."], "values": {"unscreened_plasma_energy_of_free_electrons_eV": 3.93, "least_unscreened_plasma_energy_over_polarisations_eV": 3.04, "polarisation_of_plasmon_and_onset": "across c", "lowest_plasmon_eV": 17.34, "interband_onset_eV": null, "reflectance_percent": {"450 nm": 47, "550 nm": 47, "633 nm": 52, "650 nm": 53}, "permittivity_at_633_nm": {"ε1": 0.0, "ε2": 18}, "interband_ε2": {"0.5 eV": 57, "0.75 eV": 37, "1 eV": 32, "1.25 eV": 27, "1.5 eV": 22, "2 eV": 17, "3 eV": 16, "5 eV": 12}, "plasmonic_quality_−ε1/ε2_at_633_nm": 0.0, "colour_CIELAB": {"L*": 75, "a*": 4, "b*": 1, "C*": 4}, "sunlight_absorbed_by_an_opaque_piece_percent": 44, "daylight_through_a_10_nm_film_percent": 29, "width_of_hyperbolic_range_eV": 0.0, "absorption_of_a_small_sphere_in_water_um2_per_um3": {"400 to 700 nm": 15, "700 to 1350 nm": 5.6}, "mean_interband_ε2_from_800_to_2500_nm": 32}, "structure": {"cell": {"a": 8.724, "c": 4.994}, "sites": [["Tb", "2a", 0, 0, 0], ["Fe", "8f", 0.25, 0.25, 0.25], ["Al", "8i", 0.3417, 0, 0], ["Al", "8j", 0.2776, 0.5, 0]], "relaxed_in": "r²SCAN", "starting_structure": "a calculated one from the Materials Project"}, "ground_state": {"method": "r²SCAN", "program": "our DFT code", "energy_above_hull_meV_per_atom": 0, "magnetic_order_without_4f_moments": "ferromagnetic"}, "notes_on_the_results": {"notes": ["The free electrons' plasma energy is 3.93 eV (4.3 across c and 3.0 along c). The plasmon is given for light polarised across c, where the crystal conducts best. That polarisation's ε₁ first rises through zero at 2.20 eV, but with an ε₂ of 15 that is too damped to count as a plasmon. The lowest zero that is sharp, or has little loss, is the plasmon at 17.34 eV.", "For light polarised across c, the ε₂ of the transitions between bands is already over 1 at 0.3 eV, the lowest energy that is looked at, so no onset is given. A clear window, in which it stays under 1 just above the plasmon, is looked for only where the plasmon lies under 5 eV.", "At 633 nm, by axis, ε is −1.7 + 17i across c and 3.4 + 19i along c. Depending on the polarisation, it reflects 53% across c and 50% along c, a contrast of 3 points.", "The absorption of a small sphere of it in water has no strong, clear peak between 0.5 and 5 eV, but rises to 43 μm² per μm³ by 5 eV. The sphere's plasmon needs ε₁ near −3.5 and a small ε₂.", "From 0.60 eV to 2.19 eV, ε₁ is negative for one polarisation and positive for another. But to count as hyperbolic it has to be larger in size than ε₂ in both, and no such range is 0.05 eV wide. Within that stretch it comes nearest at 0.92 eV, where ε is −16 + 36i across c and 12 + 31i along c."]}, "run_times": {"this_property": ["Our DFT code, r²SCAN single point with independent-particle optics (13 atoms, 500 k-points, 84 empty bands, spin-polarised): 15 min on 16 vCPUs (AMD EPYC)."]}}